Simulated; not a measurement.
{"formula": "Sr2Pd4Bi3", "space_group": "Cmce", "property": "orbital make-up of the electronic states", "method": {"name": "r²SCAN, with Löwdin's projections of the states", "program": "our DFT code", "known_error": "In our tests on 61 crystals, our DFT code and VASP agreed within 0.05 eV on a centre and 1 point on a share nine times in ten, but another choice of orbitals often changes a share by 10 to 60% of itself, and typically moves a centre by 0.1 eV, or by 0.3 for an early metal's d and 0.7 for a metal's p."}, "notes": ["Our DFT code projects the states on free atoms' orbitals, made orthogonal by Löwdin's method, and our own script averages over energy, so counts and shares are approximate.", "A shell's centre is the mean energy of the middle 80% of its filled states, over all its element's atoms, and its marks are the means around their 10% and 90% points. Its count includes its share of the bonds, so a formally empty shell has one too.", "Energies are from the Fermi level, and states are counted down to −12 eV, or −17 for Bi 6s and Bi 6p. A shell may have gaps between its marks, so its centre is a mean and needn't be a level. Weight in a distant band can pull a mark far out, and the centre too.", "Densities of states are of both spins, and are converged to about 5%, except beside narrow peaks and in dips. Those at the Fermi level are averaged over about 0.1 eV, so beside a steep edge they take in its tail.", "The rest of the states lies in shells that aren't named, such as most elements' outer s, or in no orbital, as between the atoms. Most metals' empty p shells aren't projected on, so their neighbours' counts and shares take in part of that weight.", "The empty d shell of Sr is projected on for the shares, and not for the counts.", "The d shell of Sr is wide enough to take in part of the neighbours' states, so its weight at the Fermi level can be too high.", "These states are calculated without spin–orbit coupling, which would split Bi 6p."], "structure": {"cell": {"a": 6.582, "b": 17.105, "c": 7.602}, "sites": [["Sr", "8f", 0, 0.101, 0.414], ["Pd", "8e", 0.25, 0.4256, 0.25], ["Pd", "8f", 0, 0.1664, 0.0061], ["Bi", "4a", 0, 0, 0], ["Bi", "8e", 0.25, 0.259, 0.25]], "relaxed_in": "r²SCAN", "starting_structure": "a calculated one from the Alexandria database"}, "values": {"filled_shells": {"Pd 4d": {"electrons_per_atom": 9.5, "centre_eV": -2.9, "lower_mark_eV": -4.2, "upper_mark_eV": -1.7}, "Bi 6s": {"electrons_per_atom": 1.8, "centre_eV": -11.24, "lower_mark_eV": -12.3, "upper_mark_eV": -5.5}, "Bi 6p": {"electrons_per_atom": 3.6, "centre_eV": -3.16, "lower_mark_eV": -5.2, "upper_mark_eV": -0.6}}, "states_at_the_fermi_level_per_eV_per_atom": 0.33, "mean_states_per_eV_per_atom_in_ranges_from_the_fermi_level": {"−1.5 to 0 eV": 0.51, "−0.3 to 0 eV": 0.4, "0 to 0.3 eV": 0.29, "0 to 1.5 eV": 0.36}, "shares_at_the_fermi_level_percent": {"Bi 6p": 42, "Pd 4d": 30, "Sr 4d": 13, "Bi 6s": 4, "the rest": 10}, "states_at_the_fermi_level_per_eV_per_atom_of_its_element": {"Sr 4d": 0.2, "Pd 4d": 0.23, "Bi 6s": 0.044, "Bi 6p": 0.42}}, "ground_state": {"method": "r²SCAN", "program": "our DFT code", "energy_above_hull_meV_per_atom": 45, "magnetic_order": "none"}, "notes_on_the_results": {"notes": ["Within 1.5 eV of the Fermi level the density of states, per eV and atom and averaged over about 0.1 eV, is highest (0.67) at −1.10 eV. Within 1.5 eV of the Fermi level it is lowest (0.27) at +0.15 eV."]}, "run_times": {"this_property": ["Our DFT code, r²SCAN single point with density of states, 2 runs (18 atoms, 180 k-points, 1,089-point k-mesh for the density of states): 1.9 min each on 16 vCPUs (Intel Xeon).", "Of these, the runs added for the analysis of the shells (methods run: r²SCAN) used 30 vCPU-minutes.", "Of these, the runs added for the analysis of the Fermi level (methods run: r²SCAN) used 31 vCPU-minutes.", "A calculation may also rest on runs that weren't added for it."]}}